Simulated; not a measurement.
{"step": "Si2H6* → SiH3SiH2* + H*", "covered_by": "Si*, 8 in the cell, or 7.8 a nm²", "face": "Ir(111)", "about": "Part of a network of reactions for the thermal atomic layer deposition of Ir on itself. The slab was cut from the crystal at rev-vdW-DF2's lattice (a = 3.859 Å), and is 11.1 Å thick, with its lowest 67% of atoms held. In rev-vdW-DF2's tests of this slab with Cl, CO and an adatom, a finer k-mesh than the energies' moved an energy of adsorption by up to 0.02 eV (1.0%), a wider cell (where the site was the same) by 0.05 eV (2.3%), and more held layers by 0.06 eV (2.9%), where the percentages are of those energies' mean size.", "method": "Plane-wave PAW DFT in our DFT code. rev-vdW-DF2 made the structures and vibrations, from starts that learned potentials proposed, and r²SCAN+rVV10, optB88-vdW and RPBE are single points on those structures. optB88-vdW is close kin to rev-vdW-DF2, so their agreement shows little. RPBE has no dispersion, so it binds large fragments too weakly, to the slab and to each other. A star marks what is adsorbed. Energies are electronic, with no zero-point energy unless they say so. PET-MAD ran with D3 dispersion. The slab is Ir96, with its lowest 64 atoms held, in a cell of 1.03 nm² by 32.5 Å, with a dipole correction. Its k-mesh is 2×2 shifted for structures and 3×3 shifted for energies, which are extrapolated from a Gaussian smearing of 0.2 eV. Each energy had a search for lower electronic states. rev-vdW-DF2's also tested for a magnet, and the other methods have spin only where it found one. In a bond or a structure the slab's atoms are marked (s) and the layer's (l), and z is from the slab's highest atom under the layer alone. Atoms count as bonded within 1.22 times the sum of their covalent radii plus 0.1 Å, and hollows of different stacking aren't told apart. Wavenumbers are with the slab held still, so by the reduced mass the stretch of a bond to one of its atoms is too low, by up to about half where that atom is much the lighter. The layer is held still too, so the stretch of a heavy atom's bond to one of its light atoms can be several times too low. The layer serves as the surface. Its atoms stay near their places in the lowest arrangement found in which all touch the slab, and none of the slab's moves by over about 1.8 Å. Each energy is taken against that layer alone. Whatever the equation names is added to the whole layer. Whether such a layer would form, or last at a process's temperature, isn't tested here. Each reactant and product is at its lowest found, in a cell of its own with the whole layer. But Si2H6* was sought by landing the free molecule, so a lower form may lie behind a barrier. A path may pass through such a form, and the values still count from the given one.", "the_layer_alone_in_rev-vdW-DF2": {"copies_by_their_bonds": {"Si to 3 Ir": 8}, "contacts_of_bonding_length_between_copies": {"Si–Si": 8}}, "search": "The learned potential PET-MAD began 18 scans and 40 guesses with the bonds half made, and refined the lowest. DFT tried 3 of its lowest paths, and a lower one may exist. Moves between sites are taken to be faster than the step.", "known_errors": ["Against 15 barriers of small molecules on Ru, Rh, Ir and NiAl, derived from measurements (three are those of functionals that match molecular beams, one of them RPBE), the mean absolute error was 0.41 eV (46% of the mean size) in rev-vdW-DF2, 0.50 (55%) in r²SCAN+rVV10, 0.35 (39%) in optB88-vdW and 0.16 (18%) in RPBE. On average rev-vdW-DF2 put the 7 from the gas 0.56 eV (77%) too low, the 5 splittings on the surface 0.29 eV (31%) too low and the 3 recombinations 0.28 eV (22%) too high. In rev-vdW-DF2, 29 differences between them of over 0.2 eV (0.87 on average) were 58% off, and 86% had the right sign. So rev-vdW-DF2 missed our pass mark (0.2 eV and 25%, with differences under 50% off and 85% right in sign). RPBE met it. Trends between faces are barely tested. No measured case had a halogen, a precursor or a large ligand, or was on Mo or a silicide.", "That check is of clean faces. Among spectators only two values were checked, water's binding among O on Ru and CO's barrier to burning among O on Rh (with 0.44 of a layer, against the measured 0.5), and the mean absolute error was 0.18 eV (20% of the mean size) in rev-vdW-DF2, 0.33 (37%) in r²SCAN+rVV10, 0.18 (21%) in optB88-vdW and 0.27 (30%) in RPBE. These are too few for a pass.", "A lower arrangement may exist. A fragment that is no step's reactant has seldom had such a start.", "Of 161 random states and tops on covered faces, a search twice as long from another seed found one lower by over 0.1 eV for 29 (18%), by 1.12 eV at most, and only a higher one for 25. It found one for 1 of the 2 that had none.", "In 14 random cases with no spin in the narrower cells, VASP's r²SCAN+rVV10 gave the saddles' heights over their two ends within 0.008 eV of this program's on average (1.0% of their mean size), and 0.04 eV at worst."], "outcome": "The top is a saddle that was converged on DFT's forces, with a negative curvature along its mode. DFT relaxations from its two sides gave the structures before and after it. Those could stop at 0.05 eV/Å, so either may be a shelf and no true minimum.", "top_above_the_reactants_eV": {"covered": {"rev-vdW-DF2": 0.3, "r²SCAN+rVV10": 0.19, "optB88-vdW": 0.37, "RPBE": 0.33, "range": "0.18 eV, 61% of their mean size (0.18 eV without RPBE)"}}, "top_above_the_free_molecule_eV": {"covered": {"rev-vdW-DF2": -0.05, "r²SCAN+rVV10": -0.17, "optB88-vdW": -0.05, "RPBE": 0.56, "range": "0.73 eV, 352% of their mean size (0.12 eV without RPBE)", "signs": "differ, but only by RPBE's"}}, "top_above_the_products_eV": {"covered": {"rev-vdW-DF2": 1.37, "r²SCAN+rVV10": 1.6, "optB88-vdW": 1.39, "RPBE": 1.38, "range": "0.23 eV, 16% of their mean size (0.23 eV without RPBE)"}}, "reaction_energy_eV": {"covered": {"rev-vdW-DF2": -1.08, "r²SCAN+rVV10": -1.41, "optB88-vdW": -1.02, "RPBE": -1.05, "range": "0.39 eV, 34% of their mean size (0.39 eV without RPBE)", "signs": "agree"}}, "rates": {"about": "By transition-state theory, at kT/h over the highest in free energy of the top and the two sides, with no tunnelling, diffusion or count of equivalent paths. Where two fragments meet, a constant is per site, and is to be multiplied by both coverages. The adsorbate's atoms vibrate harmonically on a rigid slab, with imaginary modes and those under 50 cm⁻¹ raised to that, which understates the entropy of what is loosely bound. They leave out the layer's own vibrations and the entropy of its arrangements.", "°C": [200, 300, 400], "forward": {"rev-vdW-DF2_zero_point_change_to_the_top_eV": -0.06, "rev-vdW-DF2_prefactor_over_the_top_at_300_°C_per_s": "3.5e+11", "log10_rate_constant_per_s": {"rev-vdW-DF2": [9.1, 9.5, 9.8], "r²SCAN+rVV10": [10.1, 10.4, 10.6], "optB88-vdW": [8.3, 8.8, 9.2], "RPBE": [8.7, 9.2, 9.6], "range": [1.8, 1.6, 1.4], "range_without_RPBE": [1.8, 1.6, 1.4]}}, "backward": {"rev-vdW-DF2_zero_point_change_to_the_top_eV": -0.06, "rev-vdW-DF2_prefactor_over_the_top_at_300_°C_per_s": "5.0e+12", "log10_rate_constant_per_s": {"rev-vdW-DF2": [-1.3, 1.2, 2.9], "r²SCAN+rVV10": [-3.7, -0.8, 1.2], "optB88-vdW": [-1.5, 1.0, 2.8], "RPBE": [-1.3, 1.2, 2.9], "range": [2.4, 2.0, 1.7], "range_without_RPBE": [2.4, 2.0, 1.7]}}, "from_the_gas": {"about": "Of an ideal gas that is trapped at every collision, and then either leaves or takes this step, on 15 sites a nm².", "collisions_per_site_and_s_at_10_Pa": [10000.0, 9300.0, 8600.0], "log10_chance_per_collision": {"rev-vdW-DF2": [-2.5, -2.5, -2.5], "r²SCAN+rVV10": [-1.2, -1.5, -1.6], "optB88-vdW": [-2.4, -2.5, -2.4], "RPBE": [-8.9, -7.8, -7.0], "range": [7.7, 6.3, 5.4], "range_without_RPBE": [1.3, 1.0, 0.9]}}}, "in_rev-vdW-DF2": {"apart": {"Si2H6*": "no bond to the slab", "H*": "H to 1 Si", "SiH3SiH2*": "Si to 1 Si"}, "along_the_path": {"before": {"eV_against_the_top_on_the_structures_mesh": -0.28, "parting_Si1–H3_Å": 1.49, "bonded": "no bond to the slab"}, "top": {"eV_against_the_top_on_the_structures_mesh": 0.0, "parting_Si1–H3_Å": 1.65, "bonded": "Si to 1 Si; H to 1 Si"}, "after": {"eV_against_the_top_on_the_structures_mesh": -1.29, "parting_Si1–H3_Å": 3.29, "bonded": "Si to 1 Si; H to 1 Si"}}, "at_the_top": {"bonds_to_the_slab_Å": {"Si1–Si(l)": [2.84], "H3–Si(l)": [1.83]}, "own_bonds_Å": {"Si1–H2": 1.51, "Si1–H3": 1.65, "Si1–H4": 1.5, "Si1–Si5": 2.35, "Si5–H6": 1.5, "Si5–H7": 1.5, "Si5–H8": 1.49}, "bader_charge_e": -0.09, "bader_charges_e": {"Si1": 1.62, "H2": -0.62, "H3": -0.55, "H4": -0.63, "Si5": 2.02, "H6": -0.64, "H7": -0.65, "H8": -0.64}, "work_function_eV": {"the_layer_alone": 5.23, "with_it": 4.9}, "wavenumbers_cm-1": "195i 33 50 68 96 156 282 384 402 461 548 601 691 815 829 887 899 907 1209 2059 2110 2126 2142 2161", "structure_Å": "Si1 0.00 0.00 4.25; H2 0.42 -0.91 5.37; H3 1.21 -0.55 3.28; H4 -1.29 -0.53 3.70; Si5 -0.19 2.18 5.10; H6 -0.81 2.16 6.47; H7 -1.04 2.99 4.18; H8 1.17 2.79 5.19; Si(l) 0.35 1.32 1.76; Si(l) 1.97 -1.25 1.77"}}, "notes": ["Si2H6* is taken as it lands from the gas, with no full bond from its Si to the slab. A form with one may be much lower, and may be the one in which it lands on another face.", "In RPBE the reactant lies above the free molecule at this structure, so barriers and rates from that state mean little there."], "run_times": ["a search for a fragment's layers with the learned potential PET-MAD (114 atoms): 1,962 s on 16 vCPUs (AMD EPYC).", "anneals by molecular dynamics, and relaxations with a learned potential, and not DFT (104 atoms): 110 s on one shared H100.", "relaxations with a learned potential, and not DFT (104 atoms): 1 s on one shared H100.", "rev-vdW-DF2 relaxation of a slab in our DFT code, 4 runs (104 atoms): 64 to 109 s each on 16 vCPUs (AMD EPYC).", "rev-vdW-DF2 single point on a slab in our DFT code, with a search for lower electronic states, 4 runs (104 to 112 atoms): 59 to 2,168 s each on 16 vCPUs (AMD EPYC, Intel Xeon).", "a search for a fragment's poses with the learned potential PET-MAD (112 atoms): 272 s on 16 vCPUs (Intel Xeon).", "a search for a step's saddles with the learned potential PET-MAD (112 atoms): 3,052 s on 16 vCPUs (Intel Xeon).", "rev-vdW-DF2 search for a saddle and its ends in our DFT code, with the learned potential PET-MAD choosing the steps (112 atoms): 2,017 s on 16 vCPUs (AMD EPYC).", "r²SCAN+rVV10 single point on a slab in our DFT code, with a search for lower electronic states, 2 runs (104 to 112 atoms): 347 to 380 s each on 16 vCPUs (AMD EPYC, Intel Xeon).", "optB88-vdW single point on a slab in our DFT code, with a search for lower electronic states, 2 runs (104 to 112 atoms): 145 to 306 s each on 16 vCPUs (Intel Xeon).", "RPBE single point on a slab in our DFT code, with a search for lower electronic states, 2 runs (104 to 112 atoms): 67 to 205 s each on 16 vCPUs (AMD EPYC, Intel Xeon).", "rev-vdW-DF2 force constants of an adsorbate by finite differences in our DFT code, 2 runs (112 atoms): 580 to 694 s each on 16 vCPUs (AMD EPYC)."]}